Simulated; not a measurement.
{"formula": "MnH2P2O7", "space_group": "C2/c", "property": "relaxed structure and formation energy", "method": {"name": "r²SCAN+U (U = 1.7 eV on Mn)", "program": "dft", "known_error": "On oxides and halides with a U in our tests, it missed measured formation enthalpies by 0.03 eV per atom and volumes by 1% on average. Its competing phases and elements may have used any of our builds. Put on one zero, their energies agreed within 0.13 meV per atom in nine of ten, but about one magnetic run in fifty ended in another state."}, "notes": ["A learned potential took the relaxation's first steps, and DFT finished it. No distortion of lower symmetry was looked for, except any that an order of spins or orbitals brings, so the crystal may be unstable against one.", "The hull is built from a list of measured and predicted phases of these elements, in the same method. Most of those were relaxed by a learned potential and then loosely by DFT, which in a few left the potential's cell as it was.", "The energies of the metals with a U, and of O₂, F₂ and Cl₂, each have a shift that is fitted to measured formation enthalpies.", "A label such as O1 counts that element's sites, in the structure's order.", "The formation energy is relative to Mn's fitted energy, H₂ molecules, black P (measured enthalpies usually start from red P or else from white P, which lies higher) and O₂'s fitted energy.", "Our list of phases has no other structure of this formula, so none was compared.", "Its gap is called direct or indirect in the zone of the magnetic cell, which is twice as large as the crystal's primitive cell and folds its bands.", "In our tests on oxides of divalent Mn or Ni, the gap in r²SCAN with a U was mostly too narrow, by up to 1.8 eV.", "r²SCAN+U can choose the wrong magnetic order, or give one to a crystal that really has none."], "structure": {"cell": {"a": 7.107, "b": 7.893, "c": 9.412, "beta": 101.03}, "sites": [["Mn", "4a", 0, 0, 0], ["H", "8f", 0.2016, 0.2947, 0.1417], ["P", "8f", 0.1686, 0.3774, 0.687], ["O", "4e", 0, 0.5303, 0.25], ["O", "8f", 0.0935, 0.2246, 0.6033], ["O", "8f", 0.1807, 0.1745, 0.1725], ["O", "8f", 0.2439, 0.0158, 0.8889]], "relaxed_in": "r²SCAN+U (U = 1.7 eV on Mn)", "before_relaxation": {"source": "a calculated one from the Materials Project", "space_group": "C2/c", "cell": {"a": 7.215, "b": 7.932, "c": 9.555, "beta": 100.59}, "sites": [["Mn", "4a", 0, 0, 0], ["H", "8f", 0.2037, 0.2963, 0.1441], ["P", "8f", 0.1679, 0.3778, 0.6867], ["O", "4e", 0, 0.5301, 0.25], ["O", "8f", 0.0947, 0.2253, 0.6023], ["O", "8f", 0.1831, 0.1742, 0.1746], ["O", "8f", 0.2452, 0.0182, 0.888]]}}, "values": {"formation_energy_eV_per_atom": -2.122, "energy_above_hull_meV_per_atom": 0, "band_gap_eV": 4.72, "gap_is_direct": false, "least_direct_gap_eV": 4.73, "density_g_per_cm3": 2.96, "volume_Å3_per_atom": 10.79, "magnetic_order": "antiferromagnetic", "kind_of_order_is_decided_in_this_method": true, "net_moment_μB_per_formula_unit": 0.0, "dimensions_of_bonding": 3, "is_polar": false, "nearest_neighbours_Å": {"H–O": 1.01, "P–O": 1.48, "Mn–O": 2.07}, "neighbours": {"Mn": "6 O (2 at 2.07, 2 at 2.19 and 2 at 2.32 Å) [MnO₆ octahedron, uneven bonds, angles 85 to 95°]", "H": "1 O at 1.01 Å, facing 1 O at 1.58 Å (O–H···O 173°)", "P": "4 O at 1.48 to 1.61 Å", "O1": "2 P at 1.61 Å (126° apart)", "O2 and O4": "1 P at 1.48 to 1.50 Å and 1 Mn at 2.07 to 2.19 Å (P–O–Mn 128 to 175°)", "O3": "1 H at 1.01 Å, 1 P at 1.59 Å and 1 Mn at 2.32 Å (P–O–Mn 129°)"}, "lowest_mixture_of_other_formulas": [{"formula": "H3PO4", "space_group": "P2_1/c", "share_of_atoms": 0.444, "formation_energy_eV_per_atom": -1.684, "structure_is_from": "the Materials Project"}, {"formula": "Mn2P2O7", "space_group": "C2/m", "share_of_atoms": 0.306, "formation_energy_eV_per_atom": -2.459}, {"formula": "MnP2O6", "space_group": "C2/c", "share_of_atoms": 0.25, "formation_energy_eV_per_atom": -2.427}], "energy_above_that_mixture_meV_per_atom": -16}, "notes_on_the_results": {"notes": ["Through its 6 O, Mn shares corners with 6 P. Through its 4 O, P shares corners with 3 Mn and 1 P (P–O–P 126°).", "The relaxed crystal is itself among the listed phases, one from the Materials Project, and the Materials Project or the COD lists a sample in its space group.", "Occupations of the d shells' natural orbitals, out of 1 for each spin, with U = 1.7 eV on Mn: Mn, majority 1.00 × 3, 0.99 × 2 and minority 0.08, 0.06, 0.03, 0.02 × 2."]}, "run_times": {"relaxation_and_ground_state": ["The learned potential PET-OMat, first guess at the structure, which DFT may not use (24 atoms): 10 s on 4 vCPUs (AMD EPYC).", "r²SCAN+U single point, 16 runs (spin-polarised): from 7 s (24 atoms, 48 k-points, light settings) to 22 s (96 atoms, 12 k-points, light settings) on 16 vCPUs (AMD EPYC), summing to 3.2 min.", "r²SCAN+U single point (24 atoms, 42 k-points, spin-polarised, light settings): 16 s on 4 vCPUs (AMD EPYC).", "r²SCAN+U relaxation (24 atoms, 45 k-points, spin-polarised, 8 steps): 16 s on 16 vCPUs (AMD EPYC).", "r²SCAN+U single point with band energies, 2 runs (48 atoms, 72 k-points, spin-polarised): 49 s (bands at 25 k-points) and 69 s (bands at 73 k-points) on 16 vCPUs (AMD EPYC).", "Together these used 89 vCPU-minutes."]}}